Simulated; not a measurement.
{"formula": "Rb2BeHfSe4", "space_group": "Fddd", "property": "orbital make-up of the electronic states", "method": {"name": "r²SCAN+rVV10, with Löwdin's projections of the states", "program": "our DFT code", "known_error": "In our tests on 61 crystals, our DFT code and VASP agreed within 0.05 eV on a centre and 1 point on a share nine times in ten, but another choice of orbitals often changes a share by 10 to 60% of itself, and typically moves a centre by 0.1 eV, or by 0.3 for an early metal's d and 0.7 for a metal's p."}, "notes": ["Our DFT code projects the states on free atoms' orbitals, made orthogonal by Löwdin's method, and our own script averages over energy, so counts and shares are approximate.", "A shell's centre is the mean energy of the middle 80% of its filled states, over all its element's atoms, and its marks are the means around their 10% and 90% points. Its count includes its share of the bonds, so a formally empty shell has one too.", "Energies are from the valence-band top, and states are counted down to −17 eV. A shell may have gaps between its marks, so its centre is a mean and needn't be a level. Weight in a distant band can pull a mark far out, and the centre too.", "The shares of the highest filled and the lowest empty state are means over any states that are degenerate with them. Those within 0.3 eV can differ, since a flatter band nearby can outweigh that state.", "The rest of the states lies in shells that aren't named, such as most elements' outer s, or in no orbital, as between the atoms. Most metals' empty p shells aren't projected on, so their neighbours' counts and shares take in part of that weight.", "These states are calculated without spin–orbit coupling, which would split Hf 5d, Rb 4p and Se 4p.", "The remaining notes are on the crystal's structure and ground state.", "The gap in r²SCAN+rVV10 is typically 20 to 30% too narrow, by our tests."], "values": {"filled_shells": {"Rb 4p": {"electrons_per_atom": 6.0, "centre_eV": -10.72, "lower_mark_eV": -10.8, "upper_mark_eV": -10.6}, "Hf 5d": {"electrons_per_atom": 2.8, "centre_eV": null, "lower_mark_eV": null, "upper_mark_eV": -1.2}, "Se 4p": {"electrons_per_atom": 4.7, "centre_eV": -1.82, "lower_mark_eV": -3.4, "upper_mark_eV": -0.6}}, "shares_within_0.3_eV_of_the_valence_band_top_percent": {"Se 4p": 96, "Hf 5d": 1, "the rest": 2}, "shares_within_0.3_eV_of_the_conduction_band_bottom_percent": {"Hf 5d": 50, "Se 4p": 21, "the rest": 29}, "shares_of_the_highest_filled_state_percent": {"Se 4p": 98, "Hf 5d": 1, "the rest": 2}, "shares_of_the_lowest_empty_state_percent": {"Hf 5d": 42, "Se 4p": 25, "the rest": 34}}, "structure": {"origin_choice": 2, "cell": {"a": 5.822, "b": 13.837, "c": 24.781}, "sites": [["Rb", "16g", 0.125, 0.125, 0.447], ["Be", "8a", 0.125, 0.125, 0.125], ["Hf", "8b", 0.125, 0.125, 0.625], ["Se", "32h", 0.1005, 0.2775, 0.3214]], "relaxed_in": "r²SCAN+rVV10", "starting_structure": "a calculated one from the Alexandria database"}, "ground_state": {"method": "r²SCAN+rVV10", "program": "our DFT code", "energy_above_hull_meV_per_atom": 64, "magnetic_order": "none"}, "notes_on_the_results": {"notes": ["Part of Hf 5d lies far down, among the s bands, which pull its lower mark down to −9.2 eV, and can pull its centre too, which comes out at −2.49 eV, so neither is given as a value.", "The highest energy at which Rb 4p holds most of the states is −10.53 eV, and the next band begins 6.10 eV above that."]}, "run_times": {"this_property": ["Our DFT code, r²SCAN+rVV10 single point with density of states (16 atoms, 5×5×5 k-mesh, 11×11×11 k-mesh for the density of states): 2.1 min on 16 vCPUs (Intel Xeon)."]}}